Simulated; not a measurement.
{"formula": "BaCoOsO6", "space_group": "P312", "property": "relaxed structure and formation energy", "method": {"name": "r²SCAN+U (U = 2.3 eV on Co)", "program": "dft", "known_error": "On oxides and halides with a U in our tests, it missed measured formation enthalpies by 0.03 eV per atom and volumes by 1% on average. Its competing phases and elements may have used any of our builds. Put on one zero, their energies agreed within 0.13 meV per atom in nine of ten, but about one magnetic run in fifty ended in another state."}, "notes": ["A learned potential took the relaxation's first steps, and DFT finished it. No distortion of lower symmetry was looked for, except any that an order of spins or orbitals brings, so the crystal may be unstable against one.", "The values with spin–orbit coupling rest on a further run, with no atom moved and the spins started along c. All the others leave it out.", "The hull is built from a list of measured and predicted phases of these elements, in the same method. Most of those were relaxed by a learned potential and then loosely by DFT, which in a few left the potential's cell as it was.", "The energies of the metals with a U, and of O₂, F₂ and Cl₂, each have a shift that is fitted to measured formation enthalpies.", "The formation energy is relative to bcc Ba, Co's fitted energy, hcp Os and O₂'s fitted energy.", "Our list of phases has no other structure of this formula, so none was compared.", "Its gap is called direct or indirect in the zone of the magnetic cell, which is twice as large as the crystal's primitive cell and folds its bands.", "With spin–orbit coupling a gap in r²SCAN+U is usually too narrow, so it needn't be nearer the real one than the gap without.", "The magnetic orders were compared without spin–orbit coupling, which is strong on Os, and can change which is lowest.", "r²SCAN+U can choose the wrong magnetic order, or give one to a crystal that really has none."], "caution": "Some of these results are doubtful; see the notes after them.", "values": {"formation_energy_eV_per_atom": -1.712, "energy_above_hull_meV_per_atom": 27, "band_gap_eV": 0.73, "gap_is_direct": false, "least_direct_gap_eV": 0.86, "density_g_per_cm3": 6.32, "volume_Å3_per_atom": 14.09, "magnetic_order": "antiferromagnetic", "kind_of_order_is_decided_in_this_method": true, "net_moment_μB_per_formula_unit": 0.0, "formation_energy_with_spin_orbit_eV_per_atom": -1.714, "band_gap_with_spin_orbit_eV": 0.61, "dimensions_of_bonding": 3, "is_polar": false, "nearest_neighbours_Å": {"Os–O": 1.88, "Co–O": 1.89, "Ba–O": 2.68}, "neighbours": {"Ba": "6 O at 2.68 Å [BaO₆ octahedron, angles 81 to 99°; 6 more O at 3.55 Å]", "Co": "6 O at 1.89 Å [CoO₆ octahedron, angles 78 to 101°]", "Os": "6 O at 1.88 Å [OsO₆ octahedron, angles 78 to 101°]", "O": "1 Os at 1.88 Å, 1 Co at 1.89 Å (Os–O–Co 102°) and 1 Ba at 2.68 Å"}, "shortest_distances_of_other_pairs_Å": {"Co–Os": 2.94}, "lowest_mixture_of_other_formulas": [{"formula": "BaOsO5", "space_group": "R32", "share_of_atoms": 0.518, "formation_energy_eV_per_atom": -1.837, "structure_is_from": "our own calculations"}, {"formula": "Co3O4", "space_group": "Fd-3m", "share_of_atoms": 0.259, "formation_energy_eV_per_atom": -1.309, "structure_is_from": "the Materials Project"}, {"formula": "BaOs2O6", "space_group": "P-1", "share_of_atoms": 0.111, "formation_energy_eV_per_atom": -1.801, "structure_is_by_analogy": true}, {"formula": "Ba2OsO6", "space_group": "P-3m1", "share_of_atoms": 0.111, "formation_energy_eV_per_atom": -2.221, "structure_is_from": "our own calculations"}], "energy_above_that_mixture_meV_per_atom": 27}, "structure": {"cell": {"a": 5.085, "c": 5.664}, "sites": [["Ba", "1a", 0, 0, 0], ["Co", "1d", "1/3", "2/3", 0.5], ["Os", "1f", "2/3", "1/3", 0.5], ["O", "6l", -0.0006, 0.3942, 0.6864]], "relaxed_in": "r²SCAN+U (U = 2.3 eV on Co)", "before_relaxation": {"source": "a calculated one from the Alexandria database", "space_group": "P312", "cell": {"a": 5.155, "c": 5.706}, "sites": [["Ba", "1a", 0, 0, 0], ["Co", "1d", "1/3", "2/3", 0.5], ["Os", "1f", "2/3", "1/3", 0.5], ["O", "6l", 0.0005, 0.3961, 0.6871]]}}, "notes_on_the_results": {"notes": ["Through its 6 O, Ba shares corners with 6 Co and 6 Os. Through its 6 O, Co shares edges with 3 Os, and corners with 6 Ba. Through its 6 O, Os shares edges with 3 Co, and corners with 6 Ba.", "The relaxed crystal is itself among the listed phases, one from Alexandria.", "Occupations of the d shells' natural orbitals, out of 1 for each spin, with U = 2.3 eV on Co: Co, 0.99, 0.97, 0.96, 0.36, 0.34 in both spins.", "The crystal has moments on Os, which has no U, and in our tests on such compounds the gap in r²SCAN+U was typically a third of HSE06's."]}, "run_times": {"relaxation_and_ground_state": ["The learned potential PET-OMat, first guess at the structure, which DFT may not use (9 atoms): 12 s on 4 vCPUs (AMD EPYC).", "r²SCAN+U single point, 5 runs (9 atoms, spin-polarised): from 42 s to 1.9 min (both of those: 81 k-points) on 4 vCPUs, summing to 6.0 min.", "r²SCAN+U single point, 2 runs (18 atoms, spin-polarised, light settings): 28 s (147 k-points) and 30 s (162 k-points) on 16 vCPUs.", "r²SCAN+U search for the lowest filling of the orbitals, 2 runs (9 atoms, 3×3×3 k-mesh, spin-polarised, light settings): 94 s to 4.4 min each on 4 vCPUs.", "r²SCAN+U single point, 17 runs: from 6 s (9 atoms, 180 k-points, light settings) to 48 s (9 atoms, 81 k-points, spin-polarised) on 4 vCPUs, summing to 6.2 min.", "r²SCAN+U single point, 4 runs (18 atoms, spin-polarised): from 20 s (90 k-points, light settings) to 30 s (96 k-points, light settings) on 16 vCPUs, summing to 96 s.", "r²SCAN+U relaxation (9 atoms, 180 k-points, spin-polarised, 5 steps): 8 s on 16 vCPUs (AMD EPYC).", "r²SCAN+U single point with band energies, 3 runs (18 atoms, spin-polarised): from 10 s (45 k-points, bands at 14 k-points) to 3.3 min (256 k-points, bands at 160 k-points) on 16 vCPUs, summing to 5.0 min.", "r²SCAN+U+SOC single point with band energies, 2 runs (18 atoms, 45 k-points): 23 s (bands at 14 k-points) and 53 s (with a search for the band edges over many further k-points) on 16 vCPUs.", "Together these used 3.6 vCPU-hours."]}}